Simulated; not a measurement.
{"formula": "CsZnUTe3", "space_group": "Cmcm", "property": "magnetic ground state among collinear orders", "method": {"name": "r²SCAN+rVV10", "program": "dft", "known_error": "On compounds of Ce, Yb and the actinides in our tests, it told rightly whether a magnet has a net moment or is an antiferromagnet in 29 of 41, and gave moments to 30 of 43 that have no magnetic order. Its competing phases and elements may have used any of our builds. Put on one zero, their energies agreed within 0.13 meV per atom in nine of ten, but about one magnetic run in fifty ended in another state."}, "notes": ["The moments are spins alone, and a site's is that within a sphere whose radius is about 0.4 of its atom's shortest bond.", "The values with spin–orbit coupling rest on a further run, with no atom moved and the spins started along c. All the others leave it out. A small change in an actinide's spin doesn't show that the coupling matters little.", "A partly filled 5f shell has several states in r²SCAN, and a calculation can end in one that is up to 0.1 eV per atom above the lowest, with another gap and another ranking of the magnetic orders.", "The moments on uranium are the spins alone, without the orbital moment, which opposes the spin and is usually as large or larger. The real moments on uranium, and their order, may be quite different, or they may vanish.", "The ground state's two gaps alone don't show whether spin–orbit coupling has inverted the bands.", "With spin–orbit coupling a gap in r²SCAN+rVV10 is usually too narrow, unless the bands are inverted, so it needn't be nearer the real one than the gap without."], "caution": "Some of these results are doubtful; see the notes after them.", "structure": {"cell": {"a": 4.474, "b": 16.673, "c": 11.96}, "sites": [["Cs", "4c", 0, 0.2579, 0.25], ["Zn", "4c", 0, 0.5413, 0.25], ["U", "4a", 0, 0, 0], ["Te", "4c", 0, 0.9427, 0.25], ["Te", "8f", 0, 0.3734, 0.5639]], "relaxed_in": "r²SCAN+rVV10", "starting_structure": "a calculated one from the Open Quantum Materials Database"}, "values": {"magnetic_order": "ferromagnetic", "kind_of_order_is_decided_in_this_method": false, "net_moment_μB_per_formula_unit": 3.0, "magnetisation_T": 0.16, "site_moments_μB": {"U": 2.81}, "with_spin_orbit": {"sizes_of_spin_moments_μB": {"U": 2.68}, "net_spin_moment_μB_per_formula_unit": 2.89}, "without_it_on_the_same_k_points": {"sizes_of_spin_moments_μB": {"U": 2.81}, "net_spin_moment_μB_per_formula_unit": 3.0}, "list_of_orders": [{"order": "spins opposed in none of the U–U pairs at 4.47 Å, none at 5.98 Å and all at 8.63 Å", "energy_meV_per_magnetic_atom": 0.0}, {"order": "parallel spins", "energy_meV_per_magnetic_atom": 0}, {"order": "spins opposed in none of the U–U pairs at 4.47 Å, half at 5.98 Å and all at 8.63 Å", "energy_meV_per_magnetic_atom": 3.0}, {"order": "spins opposed in none of the U–U pairs at 4.47 Å, half at 5.98 Å and none at 8.63 Å", "energy_meV_per_magnetic_atom": 3.3}, {"order": "spins opposed in none of the U–U pairs at 4.47 Å, all at 5.98 Å and all at 8.63 Å", "energy_meV_per_magnetic_atom": 6.1}]}, "ground_state": {"method": "r²SCAN+rVV10", "program": "dft", "energy_above_hull_meV_per_atom": 0}, "notes_on_the_results": {"notes": ["By their coarse meshes of k-points, the list's energies can be several meV off.", "The magnetic order is undecided, since the lowest states are too close to rank with confidence. One of them has opposed spins and no net moment, and the values are for another. The pairs that Te bridges at over 140° are U–Te–U at 5.98 Å (145°).", "This is the lowest state found from ten collinear starts. The list's distances and energies, per U, are from rougher runs with fewer k-points, on the structure relaxed from parallel spins. With the full k-points, and relaxed only where that promised a gain, the best other state lies 0.1 meV per U higher. In the rougher runs, an opposed order at +3.0 meV per U has a gap in r²SCAN+rVV10 that is 0.10 eV wider than parallel spins'. The list leaves out further states, from +8.3 up.", "In r²SCAN+rVV10, a gap as narrow as this crystal's is often half the real one, or less."]}}